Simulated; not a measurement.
{"formula": "Ag2BeGeSe4", "space_group": "I-4", "property": "point defect", "of": {"defect": "Ag vacancy", "site": ["Ag", "2a", 0, 0, 0]}, "method": {"name": "HSE06 supercell at one k-point, with the atoms held where r²SCAN left them after a search in PBEsol, and corrected for its size", "program": "VASP 6.6.1, with our DFT code for the band gap and the permittivities, and pydefect 0.10.1 for the correction", "known_error": "This sort of defect wasn't checked systematically, but donors' levels deeper than 0.1 eV were 0.3 eV from measured ones on average, and anion vacancies' 0.5 eV."}, "notes": ["A shallow level's depth isn't the hybrid's own, since the model takes its mass and permittivity from the study in r²SCAN.", "The remaining notes are on the crystal's structure and ground state.", "r²SCAN puts Cu's and Ag's filled d levels too high, so such a compound's gap is typically 0.6 to 1.1 eV too narrow, and can close."], "caution": "Some of these results are doubtful; see the notes after them.", "values": {"host_band_gap_eV": 1.69, "stable_charges": [0, -1], "transition_levels": [{"charges": "0/-1", "above_valence_band_eV": 0.06, "below_conduction_band_eV": 1.64, "kind": "shallow acceptor"}]}, "structure": {"cell": {"a": 5.937, "c": 10.444}, "sites": [["Ag", "2a", 0, 0, 0], ["Ag", "2c", 0, 0.5, 0.25], ["Be", "2b", 0, 0, 0.5], ["Ge", "2d", 0, 0.5, 0.75], ["Se", "8g", 0.2022, 0.2414, 0.6183]], "relaxed_in": "r²SCAN", "starting_structure": "a calculated one from the Alexandria database"}, "ground_state": {"method": "r²SCAN", "program": "our DFT code", "energy_above_hull_meV_per_atom": 8, "magnetic_order": "none"}, "notes_on_the_results": {"notes": ["Charges from +1 to −1 were calculated, in a supercell of 48 atoms whose images lie 10.7 Å apart. There, at one mean-value k-point, away from Γ, VASP relaxed seven defect structures with PBEsol, and then, with r²SCAN, the best at each charge that the defect held. A relaxation stops, often at its first step in the second functional, once it is predicted to gain under 4 meV more in the first or 8 meV in the second, and that gain is counted. One that runs out of steps may have up to 50 meV left. The size correction (after Kumagai and Oba) uses a static permittivity of 10.4 to 10.8 by axis. Of two sites it is on the one that is lowest at a charge of −1, by 0.04 eV in PBEsol. Its other charges were started only there, and on another site its levels may differ.", "VASP then ran HSE06 on two of the defect's structures and on the perfect cell, with the atoms held. Those are the states that were stable in r²SCAN or might become so, and the hybrid hasn't tested any other charge. The valence-band top is the perfect cell's highest level, moved by r²SCAN's step from its k-point to the true top, and the gap of 1.7 eV is HSE06's by our DFT code.", "As the Fermi level rises through the gap, the defect's charge goes from 0 to −1. (0/−1) is shallow: no deeper state of its hole was found, and a hydrogen-like model with a calculated band mass of 0.48 free-electron masses binds it by roughly 0.058 eV. No positive state was found to be stable in the gap.", "Counting from the valence-band top, the study from r²SCAN's energies, in the same gap, has (0/−1) shallow, about 0.058 eV from the valence-band top by a hydrogen-like model.", "At a charge of −1, its 4 nearest Se (at first 2.65 Å away) move about 0.15 Å inwards.", "In HSE06 some of the charge is in a band at a charge of 0, so that state is left out.", "These further numbers aren't settled. A state at a charge of 0 isn't counted, since some of the charge is in a band. If it is counted, then by HSE06's own states, at 0 and −1, (0/−1) lies 0.11 eV above the valence-band top. The energy of so spread a hole depends on the cell. At its one k-point, the perfect crystal's highest filled level lies 0.16 eV below the valence-band top, and the hole gains up to 0.12 eV by exchange with itself."]}, "run_times": {"this_property": ["Our DFT code, r²SCAN single point (8 atoms, 4×4×4 k-mesh): 5 s on 4 vCPUs (AMD EPYC 9R45).", "Our DFT code, HSE06 single point with band energies (8 atoms, 75 k-points, bands at 3 k-points): 54 s on 16 vCPUs (AMD EPYC).", "Our DFT code, r²SCAN single point with band energies (8 atoms, 5×5×5 k-mesh, bands at 4 k-points): 14 s on 4 vCPUs (AMD EPYC).", "Our DFT code, r²SCAN DFPT Γ-point phonons, permittivity and Born charges with their ground state (8 atoms, 128 k-points, 432-point k-mesh for the density and further k-points of its own for the field's response): 1.7 min on 16 vCPUs (Intel Xeon).", "pydefect, finite-size charge corrections, 7 runs: 2 to 3 s each on 4 vCPUs (AMD EPYC), summing to 15 s.", "Its runs, timed or not, include those on the perfect crystal, and the semilocal search for the defect's structures."]}}